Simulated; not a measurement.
{"material": "Cmc2₁ WP₂(111) on P6₃/mcm Y₅Ge₃(0001)", "family": "joints between two conductors", "design": {"substrate": "Y5Ge3", "film": "WP2", "fit": 1}, "method": "One abrupt interface between two stoichiometric slabs in vacuum, at 0 K, with the film strained to the substrate. Indices are on the axes of each space group's standard setting. Each crystal was relaxed beforehand in r²SCAN+rVV10 in VASP. The learned potential PET-MAD ranked its faces and endings, and with D3 chose the arrangement, and but for magnetic metals and some other magnets set the film's thinning and inner displacements and each slab's far face, which DFT holds as they are. r²SCAN+rVV10 in our DFT code (PAW, 480 eV, dipole correction) relaxed up to 6 Å on each side of the interface, and the same atoms of each slab alone, for up to three pairs of endings. The values are those of the pair with the highest work of separation less the cost of its two cuts, which is the potential's less what the bare slabs gain in DFT.", "check_against_measurements": {"summary": "The works were compared with published values for 30 pairs. The 6 pairs of solid elements, whose values rest on estimated surface energies, were 0.27 J/m² off (root mean square), but the 24 of a metal on a carbide, nitride or boride, mostly measured as liquid drops and then raised by 28% (the median by which the solid metals' calculated surface energies exceed their liquids' measured surface tensions), were 1.3 J/m² too high on average, and their differences hardly beat predicting none (1.15 against 1.26 J/m²). The work functions of 41 faces, nearly all of elements, were 0.31 eV off, and 0.11 eV too low on average. Works between other compounds, and the distance, are unchecked. About a fifth of the library was added after this comparison: most of its magnets, ordered alloys and semimetals, every crystal of over 24 atoms, and those with Pr, Nd or a noble gas.", "properties": {"work of separation": {"bar": "missed, with an error in a change of 1.18 J/m², against a bar of 0.45 and 1.44 for predicting no change", "least_change_taken_as_resolved": "1.45 J/m²"}, "contact potential": {"bar": "missed, with an error in a change of 0.41 eV, against a bar of 0.30 and 0.82 for predicting no change", "least_change_taken_as_resolved": "0.45 eV"}}}, "warnings": ["Nothing tests how far the two crystals would react in time, or whether this interface could be grown. Other faces, endings or oxygen contents can give very different values."], "caution": "Some of these results are doubtful; see the notes after them.", "substrate": {"formula": "Y5Ge3", "space_group": "P6_3/mcm", "lattice_lengths_A": [8.473, 8.473, 6.415], "face": "(0001)", "cells_in_the_ending": 1, "outer_planes_before_relaxing": "Y₂, Y₃Ge₃ at 1.6 Å", "on_the_relaxed_bare_face": "each element's outermost atom lies at a depth of 0.0 Å for Y and 1.4 Å for Ge", "bare_work_function_eV": 2.43}, "film": {"formula": "WP2", "space_group": "Cmc2_1", "lattice_lengths_A": [3.172, 11.144, 4.972], "face": "(111)", "cells_in_the_ending": 1, "outer_planes_before_relaxing": "P, W at 0.4 Å, WP₂ at 1.1 Å, P at 1.4 Å", "on_the_relaxed_bare_face": "each element's outermost atom lies at a depth of 0.0 Å for P and 0.9 Å for W", "note": "The lattice lengths are the unstrained crystal's, and the bare levels the strained film's.", "bare_work_function_eV": 4.7}, "fit": "4 cells of WP₂(111) on 2 of Y₅Ge₃(0001), with [3-1-2] along [11-20], in 124.4 Å² and 184 atoms; the film is strained by −3.2% and −5.0% in the plane and +1.9% along its normal", "values": {"work_of_separation_J_per_m2": 2.95, "shortest_distance_across_A": 2.42, "contact_potential_eV": 2.27}, "standard_errors": {}, "definitions": {"work_of_separation_J_per_m2": "The energy to part the interface into two relaxed slabs, with the film still strained.", "shortest_distance_across_A": "The shortest distance between an atom of the substrate and one of the film.", "contact_potential_eV": "The film's work function less the substrate's, on the bare faces that join."}, "search": ["the learned potential PET-MAD, with D3's dispersion, relaxed 64 placings of 3 pairs of endings, and has a work of separation of 2.97 J/m² for this one", "Y₅Ge₃ ends, before relaxing and in one cell of its face, in Y₂, Y₃Ge₃ at 1.6 Å", "WP₂ ends, before relaxing and in one cell of its face, in P, W at 0.4 Å, WP₂ at 1.1 Å, P at 1.4 Å"], "other_endings": ["in the same DFT with Y₅Ge₃ ending in Y₃Ge₃, Y₂ at 1.6 Å, which ranks 0.64 J/m² behind: contact potential +1.01 eV and work of separation 2.32 J/m², with a bare work function of 3.70 eV for Y₅Ge₃ and P–Ge nearest across (its joined cell's furthest atom, of P, moved 1.32 Å; less sure, for a rearranged joined cell)", "in the same DFT with Y₅Ge₃ ending in Y, Y₃Ge₃ at 1.6 Å (the cut goes through a plane of Y₂, and leaves it partly filled, with Y), which ranks 0.69 J/m² behind: contact potential +2.28 eV and work of separation 2.31 J/m², with a bare work function of 2.42 eV for Y₅Ge₃ and P–Ge nearest across (its joined cell's furthest atom, of P, moved 2.50 Å; less sure, for a rearranged joined cell)"], "bonding": "shortest distance across 2.42 Å (P–Ge, the film's atom first); contacts within 1.17 times their covalent radii and 0.7 Å of both atoms' shortest: P–Ge 1.6 per nm² at 2.42–2.56 Å, P–Y 17.7 per nm² at 2.58–3.33 Å, W–Ge 1.6 per nm² at 2.89–3.02 Å, W–Y 8.8 per nm² at 2.93–3.44 Å", "structure": {"cell_A": [[8.473, 0.0, 0.0], [0.0, 14.676, 0.0], [0.0, 0.0, 38.4]], "symbols": "Y Y Y Ge Ge Ge Y Y Y Y Y Ge Ge Ge Y Y Y Y Y Ge Ge Ge Y Y Y Y Y Ge Ge Ge Y Y Y Y Y Ge Ge Ge Y Y Y Y Y Ge Ge Ge Y Y Y Y Y Ge Ge Ge Y Y Y Y Y Ge Ge Ge Y Y P W P P W P P W P P W P P W P P W P P W P P W P P W P P W P P W P P W P P W P P W P P W P P W P P W P P W P P W P P W P P W P P W P P W P P W P P W P P W P P W P P W P P W P P W P P W P P W P P W P P W P P W P P W P P W P P W P P W P P W P", "substrate_atoms": 64, "positions_from_the_learned_potential_A": [[5.39, 5.35, 7.01], [6.17, 14.68, 7.01], [1.15, 1.99, 7.01], [6.88, 2.75, 7.14], [3.18, 14.68, 7.13], [2.64, 4.58, 7.14], [8.47, 4.89, 8.39], [4.23, 2.45, 8.39], [7.43, 1.81, 10.1], [6.32, 7.34, 10.1], [3.19, 5.53, 10.1], [5.9, 4.46, 10.08], [0.92, 7.34, 10.08], [1.67, 2.88, 10.08], [4.24, 2.45, 11.69], [8.47, 4.89, 11.69], [5.26, 5.55, 13.3], [6.43, 0.01, 13.17], [1.03, 1.75, 13.4], [6.81, 2.9, 13.17], [3.36, 14.66, 13.33], [2.58, 4.37, 13.48], [8.43, 4.8, 14.93], [4.5, 2.28, 15.0], [7.54, 1.89, 17.65], [6.18, 7.39, 16.29], [3.1, 5.53, 16.47], [6.04, 4.37, 16.36], [0.79, 7.36, 16.24], [1.85, 2.94, 16.1], [4.15, 2.82, 18.33], [8.1, 5.66, 18.37], [1.15, 12.69, 7.01], [1.94, 7.34, 7.01], [5.38, 9.33, 7.01], [2.64, 10.09, 7.14], [7.41, 7.34, 7.13], [6.88, 11.92, 7.14], [4.23, 12.23, 8.39], [8.47, 9.78, 8.39], [3.2, 9.14, 10.1], [2.08, 0.0, 10.1], [7.43, 12.87, 10.1], [1.66, 11.8, 10.08], [5.15, 0.0, 10.08], [5.9, 10.22, 10.08], [-0.0, 9.78, 11.69], [4.24, 12.23, 11.69], [1.02, 12.92, 13.19], [2.17, 7.31, 13.31], [5.28, 9.16, 13.25], [2.57, 10.25, 13.28], [7.57, 7.35, 13.32], [6.79, 11.83, 13.32], [4.15, 12.3, 14.95], [0.06, 9.91, 14.88], [3.14, 9.15, 16.37], [2.15, 14.65, 16.54], [7.41, 13.01, 16.36], [1.61, 11.69, 16.92], [5.09, 0.11, 16.97], [5.89, 10.31, 16.21], [8.13, 9.42, 18.1], [4.37, 12.01, 18.25], [5.4, 0.05, 31.39], [7.73, 14.44, 30.89], [7.02, 4.87, 31.2], [5.55, 2.16, 30.99], [7.76, 2.77, 30.2], [1.0, 1.12, 30.02], [7.05, 14.07, 28.73], [5.21, 2.8, 28.48], [4.34, 0.56, 28.49], [7.16, 1.44, 28.21], [0.91, 2.09, 27.62], [6.85, 4.11, 27.25], [4.46, 2.44, 26.11], [6.83, 2.15, 25.83], [5.95, 14.57, 25.84], [0.31, 0.82, 25.57], [2.54, 1.47, 24.99], [0.0, 3.48, 24.59], [6.07, 1.8, 23.48], [8.45, 1.52, 23.16], [7.59, 13.94, 23.19], [6.18, 3.84, 22.96], [4.15, 0.81, 22.33], [5.87, 13.89, 21.96], [7.66, 1.21, 20.65], [5.82, 4.53, 20.62], [5.17, 2.25, 20.72], [7.74, 3.35, 20.12], [5.7, 0.16, 19.72], [1.66, 1.83, 18.37], [5.4, 7.39, 31.39], [7.73, 7.11, 30.89], [7.02, 12.21, 31.2], [5.55, 9.5, 30.99], [7.76, 10.11, 30.2], [1.0, 8.46, 30.02], [7.05, 6.73, 28.73], [5.21, 10.14, 28.48], [4.34, 7.9, 28.49], [7.16, 8.78, 28.21], [0.91, 9.43, 27.62], [6.85, 11.45, 27.25], [4.46, 9.78, 26.11], [6.83, 9.49, 25.83], [5.95, 7.23, 25.84], [0.31, 8.16, 25.57], [2.54, 8.81, 24.99], [0.0, 10.81, 24.61], [6.11, 9.12, 23.47], [0.01, 8.85, 23.17], [7.6, 6.6, 23.2], [6.2, 11.16, 22.97], [4.2, 8.14, 22.31], [5.92, 6.52, 21.92], [7.76, 8.43, 20.71], [5.87, 11.86, 20.72], [5.0, 9.57, 20.32], [7.81, 10.61, 20.42], [5.85, 7.4, 19.71], [3.14, 9.45, 19.1], [1.16, 3.72, 31.39], [3.5, 3.44, 30.89], [2.79, 8.54, 31.2], [1.32, 5.83, 30.99], [3.52, 6.44, 30.2], [5.24, 4.79, 30.02], [2.81, 3.06, 28.73], [0.97, 6.47, 28.48], [0.1, 4.23, 28.49], [2.92, 5.11, 28.21], [5.15, 5.76, 27.62], [2.62, 7.78, 27.25], [0.23, 6.11, 26.11], [2.59, 5.82, 25.83], [1.71, 3.56, 25.84], [4.55, 4.49, 25.57], [6.78, 5.14, 24.99], [4.24, 7.15, 24.59], [1.85, 5.47, 23.48], [4.22, 5.18, 23.16], [3.35, 2.93, 23.21], [1.97, 7.51, 22.94], [8.41, 4.48, 22.32], [1.65, 2.83, 21.95], [3.46, 4.84, 20.75], [1.67, 8.2, 20.63], [0.97, 5.91, 20.66], [3.57, 6.92, 20.22], [1.57, 3.75, 19.81], [5.23, 5.46, 18.34], [1.16, 11.05, 31.39], [3.5, 10.78, 30.89], [2.79, 1.2, 31.2], [1.32, 13.17, 30.99], [3.52, 13.78, 30.2], [5.24, 12.13, 30.02], [2.81, 10.4, 28.73], [0.97, 13.81, 28.48], [0.1, 11.57, 28.49], [2.92, 12.44, 28.21], [5.15, 13.1, 27.62], [2.62, 0.44, 27.25], [0.23, 13.45, 26.11], [2.59, 13.16, 25.83], [1.71, 10.9, 25.84], [4.55, 11.83, 25.57], [6.78, 12.48, 24.99], [4.24, 14.49, 24.6], [1.87, 12.81, 23.49], [4.24, 12.52, 23.2], [3.41, 10.26, 23.22], [1.91, 0.15, 22.92], [8.44, 11.83, 22.38], [1.7, 10.2, 21.98], [3.46, 12.24, 20.85], [1.56, 0.86, 20.61], [0.62, 13.28, 20.36], [3.45, 14.28, 20.13], [1.6, 11.16, 19.82], [7.27, 13.12, 19.11]], "relaxed_positions_A": [[5.39, 5.35, 7.01], [6.17, 14.68, 7.01], [1.15, 1.99, 7.01], [6.88, 2.75, 7.14], [3.18, 14.68, 7.13], [2.64, 4.58, 7.14], [8.47, 4.89, 8.39], [4.23, 2.45, 8.39], [7.43, 1.81, 10.1], [6.32, 7.34, 10.1], [3.19, 5.53, 10.1], [5.9, 4.46, 10.08], [0.92, 7.34, 10.08], [1.67, 2.88, 10.08], [4.24, 2.45, 11.69], [8.47, 4.89, 11.69], [5.26, 5.53, 13.26], [6.45, 0.01, 13.24], [1.03, 1.77, 13.38], [6.81, 2.9, 13.17], [3.37, 14.67, 13.34], [2.56, 4.39, 13.43], [8.41, 4.82, 14.93], [4.47, 2.32, 14.99], [7.54, 1.87, 17.62], [6.19, 7.33, 16.28], [3.08, 5.53, 16.51], [6.02, 4.35, 16.36], [0.77, 7.36, 16.29], [1.8, 2.98, 16.21], [4.18, 2.77, 18.34], [8.11, 5.56, 18.41], [1.15, 12.69, 7.01], [1.94, 7.34, 7.01], [5.38, 9.33, 7.01], [2.64, 10.09, 7.14], [7.41, 7.34, 7.13], [6.88, 11.92, 7.14], [4.23, 12.23, 8.39], [8.47, 9.78, 8.39], [3.2, 9.14, 10.1], [2.08, 0.0, 10.1], [7.43, 12.87, 10.1], [1.66, 11.8, 10.08], [5.15, 0.0, 10.08], [5.9, 10.22, 10.08], [0.0, 9.78, 11.69], [4.24, 12.23, 11.69], [1.03, 12.89, 13.19], [2.15, 7.32, 13.32], [5.26, 9.15, 13.25], [2.55, 10.23, 13.3], [7.56, 7.34, 13.29], [6.79, 11.82, 13.29], [4.14, 12.26, 14.97], [0.02, 9.87, 14.91], [3.09, 9.14, 16.46], [2.13, 14.64, 16.43], [7.36, 12.92, 16.41], [1.6, 11.68, 16.91], [5.09, 0.09, 16.93], [5.85, 10.26, 16.23], [7.99, 9.4, 18.18], [4.33, 12.04, 18.28], [5.42, -0.02, 31.48], [7.75, 14.38, 30.98], [7.04, 4.8, 31.29], [5.57, 2.1, 31.08], [7.78, 2.71, 30.29], [1.02, 1.06, 30.12], [7.06, 14.0, 28.82], [5.23, 2.74, 28.57], [4.36, 0.49, 28.58], [7.17, 1.37, 28.3], [0.93, 2.02, 27.71], [6.87, 4.05, 27.35], [4.48, 2.37, 26.2], [6.85, 2.08, 25.92], [5.97, 14.5, 25.94], [0.33, 0.75, 25.67], [2.56, 1.4, 25.08], [0.03, 3.43, 24.68], [6.09, 1.77, 23.57], [8.46, 1.48, 23.25], [7.6, 13.9, 23.27], [6.18, 3.8, 23.0], [4.18, 0.74, 22.42], [5.91, 13.84, 22.02], [7.67, 1.17, 20.74], [5.86, 4.46, 20.65], [5.12, 2.19, 20.74], [7.8, 3.31, 20.18], [5.75, 0.1, 19.75], [1.69, 1.64, 18.39], [5.42, 7.32, 31.48], [7.75, 7.04, 30.98], [7.04, 12.14, 31.29], [5.57, 9.43, 31.08], [7.78, 10.04, 30.29], [1.02, 8.4, 30.12], [7.06, 6.66, 28.82], [5.23, 10.07, 28.57], [4.36, 7.83, 28.58], [7.17, 8.71, 28.3], [0.93, 9.36, 27.71], [6.87, 11.38, 27.35], [4.48, 9.71, 26.2], [6.85, 9.42, 25.92], [5.97, 7.16, 25.94], [0.33, 8.09, 25.67], [2.56, 8.74, 25.08], [0.04, 10.76, 24.69], [6.11, 9.09, 23.54], [0.02, 8.8, 23.25], [7.58, 6.54, 23.26], [6.22, 11.13, 23.01], [4.2, 8.08, 22.38], [5.92, 6.47, 21.92], [7.77, 8.39, 20.77], [5.92, 11.83, 20.74], [5.04, 9.56, 20.39], [7.86, 10.57, 20.48], [5.86, 7.36, 19.7], [3.21, 9.4, 19.16], [1.18, 3.65, 31.48], [3.52, 3.37, 30.98], [2.8, 8.47, 31.29], [1.34, 5.76, 31.08], [3.54, 6.37, 30.29], [5.26, 4.73, 30.12], [2.83, 2.99, 28.82], [0.99, 6.41, 28.57], [0.12, 4.16, 28.58], [2.94, 5.04, 28.3], [5.17, 5.69, 27.71], [2.64, 7.72, 27.35], [0.25, 6.04, 26.2], [2.61, 5.75, 25.92], [1.73, 3.49, 25.94], [4.57, 4.42, 25.67], [6.8, 5.07, 25.08], [4.27, 7.09, 24.66], [1.86, 5.43, 23.56], [4.24, 5.13, 23.25], [3.36, 2.88, 23.3], [1.97, 7.46, 22.99], [8.43, 4.42, 22.39], [1.69, 2.8, 22.01], [3.45, 4.8, 20.8], [1.71, 8.16, 20.67], [0.96, 5.87, 20.7], [3.61, 6.88, 20.27], [1.62, 3.62, 19.81], [5.22, 5.43, 18.37], [1.18, 10.99, 31.48], [3.52, 10.71, 30.98], [2.8, 1.13, 31.29], [1.34, 13.1, 31.08], [3.54, 13.71, 30.29], [5.26, 12.06, 30.12], [2.83, 10.33, 28.82], [0.99, 13.74, 28.57], [0.12, 11.5, 28.58], [2.94, 12.38, 28.3], [5.17, 13.03, 27.71], [2.64, 0.38, 27.35], [0.25, 13.38, 26.2], [2.61, 13.09, 25.92], [1.73, 10.83, 25.94], [4.57, 11.76, 25.67], [6.8, 12.41, 25.08], [4.26, 14.43, 24.69], [1.88, 12.79, 23.57], [4.26, 12.48, 23.28], [3.41, 10.21, 23.3], [1.92, 0.13, 23.0], [8.48, 11.78, 22.45], [1.73, 10.15, 22.05], [3.49, 12.18, 20.88], [1.64, 0.85, 20.68], [0.68, 13.24, 20.43], [3.51, 14.22, 20.23], [1.64, 11.07, 19.86], [7.34, 13.1, 19.15]], "largest_force_eV_per_A": 0.066}, "notes_on_the_results": {"warnings": ["The joined cell has rearranged, moving an atom of P in WP₂ by 2.5 Å, and another search could end elsewhere."]}, "run_times": ["structure search with the learned potential PET-MAD and D3 (184 atoms): 592 s on 16 vCPUs (AMD EPYC).", "r²SCAN+rVV10 relaxation of a slab in our DFT code, 7 runs (64 to 184 atoms): 76 to 1,080 s each on 16 vCPUs (AMD EPYC).", "r²SCAN+rVV10 single point of a slab in our DFT code, 7 runs (64 to 184 atoms): 38 to 282 s each on 16 vCPUs (AMD EPYC)."]}